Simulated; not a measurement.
{"material": "amorphous Si₀.₉Lu₀.₁O₁.₉₅ on Si", "family": "amorphous insulators on silicon, germanium and other cubic channels", "design": {"channel": "Si", "host": "Si", "guest": "Lu", "share": 0.1, "nitrogen": 0}, "what": "one periodic stack of amorphous Si₀.₉Lu₀.₁O₁.₉₅ and Si(001), with two interfaces", "formula": "Lu4O98Si126", "method": "A stack is periodic, with two abrupt interfaces on Si(001), and has no native oxide, interlayer, hydrogen or fixed charge. The insulator has just enough extra anions to take the electrons of the faces' cut bonds. The insulator was melted and quenched between the faces by the learned potential PET-MAD, with every mass set to 25 u, under restraints that keep the channel whole, its back bonds free of anions, the anions apart and the film unpolarised. Then r²SCAN relaxed it for up to about eight steps at one k-point, with the channel's inner planes held, and lined up the two sides by the potentials at their atoms. The insulator's edges are medians over 6 cells of the glass alone, which PET-MAD quenched and r²SCAN relaxed. They are from PBE0 with 1/ε∞ of exact exchange, in one snapshot of PET-MAD's zero-point and 300 K vibrations. The channel's edges are HSE06's at r²SCAN's lattice, with the valence edge raised as spin–orbit coupling raises r²SCAN's. The code is our DFT code, but for the channel's lattice and spin–orbit shift and the glass's ε∞, which are VASP's.", "check_against_measurements": {"summary": "This method failed its check, against internal photoemission from one group on 12 channels and photoemission from seven groups on silicon. Between channels, a change in the insulator's conduction edge over the channel's valence edge was 0.68 eV off (root mean square), where 0.5 was allowed and predicting no change gives 0.70. A change of insulator was 0.69 eV off for electrons, against 0.64, and 0.87 for holes, against 0.92. Without silica, both were about twice as far off as predicting no change. Against internal photoemission, the conduction edges of insulators other than silica lay 0.5 eV too low on silicon, on average, and 0.5 eV too high on germanium. Barriers for holes were 0.7 eV too high on average, and Al₂O₃'s and HfO₂'s on silicon 0.9 to 2.3 eV too high. Nine of the alloy channels weren't compared, SiGe among them. The channel's gap, which the barrier for electrons subtracts, is unchecked, as are the density, the permittivity and the bonds.", "properties": {}}, "caveats": ["The potential feels no long-range field, and it sets where the ions near the interface end up, and so the interface's dipole. Melting eight pairs again in r²SCAN moved their mean barriers by up to 0.7 eV, and the standard errors leave that out.", "A stack has a gap if r²SCAN gives it over 0.3 eV at its one k-point. The others are averaged in, and the mean is unsound if they are the majority.", "By our own rule, a cell is partly crystallised if its cations' strongest Bragg peak is over half a perfect crystal's. Glassy ones have 0.15 to 0.4 of it, and some lie between.", "The hybrid's gaps of these glasses can miss those of real films by about 2 eV either way. Silica's is 9.9 eV against a measured 8.9 (Afanas'ev and Stesmans, 2000)."], "against_photoemission": "This very pair wasn't compared. In the check's SiO₂ on Si, the insulator's conduction edge over the channel's valence edge is 0.11 eV below the median of 3 series of measurements (whose values span 0.2 eV), and the barrier for holes is 1.13 eV above the median of 5 series of measurements (whose values span 0.5 eV). This design may miss by another amount.", "this_stack": {"electron_barrier_ev": 2.694, "hole_barrier_ev": 5.097, "r2scan_gap_at_one_k_point_ev": 0.555}, "mean_of_all_stacks": {"electron_barrier_ev": 2.852, "hole_barrier_ev": 4.941, "percent_with_a_gap": 90.0}, "partly_crystallised": false, "strongest_bragg_peak_of_the_cations": 0.286, "mean_atom_of_the_channel_faces": {"bonds_to_insulator_anions": 2.0, "bonds_to_insulator_cations": 0.0, "bonds_along_the_face": 0.0, "share_with_under_four_bonds": 0.062}, "largest_force_left_ev_angstrom": 0.115, "quench_ps": 13.8, "structure_from_learned_potential": {"lattice_angstrom": [[10.88, 0.0, 0.0], [0.0, 10.88, 0.0], [0.0, 0.0, 31.515]], "sites_fractional": [["Si", 0.997, 0.0049, 0.4203], ["Si", 0.1844, 0.219, 0.4337], ["Si", 0.983, 0.4804, 0.427], ["Si", 0.2419, 0.7884, 0.4399], ["Si", 0.4619, 0.9744, 0.4205], ["Si", 0.7805, 0.2711, 0.434], ["Si", 0.4965, 0.487, 0.4454], ["Si", 0.7984, 0.8008, 0.4334], ["Si", 0.1132, 0.3659, 0.3841], ["Si", 0.3524, 0.1312, 0.3888], ["Si", 0.1252, 0.8736, 0.3837], ["Si", 0.3576, 0.6169, 0.4009], ["Si", 0.6197, 0.3729, 0.3952], ["Si", 0.8654, 0.1319, 0.3842], ["Si", 0.6276, 0.8704, 0.3892], ["Si", 0.8771, 0.6359, 0.3906], ["Si", 0.994, 0.2459, 0.3413], ["Si", 0.2476, 0.0012, 0.3428], ["Si", 0.9997, 0.7471, 0.3437], ["Si", 0.2498, 0.4986, 0.3482], ["Si", 0.4964, 0.2507, 0.3484], ["Si", 0.7436, 0.9979, 0.3443], ["Si", 0.4942, 0.7373, 0.3499], ["Si", 0.7459, 0.502, 0.3489], ["Si", 0.125, 0.125, 0.3021], ["Si", 0.375, 0.375, 0.3021], ["Si", 0.125, 0.625, 0.3021], ["Si", 0.375, 0.875, 0.3021], ["Si", 0.625, 0.125, 0.3021], ["Si", 0.875, 0.375, 0.3021], ["Si", 0.625, 0.625, 0.3021], ["Si", 0.875, 0.875, 0.3021], ["Si", 0.0, 0.0, 0.2589], ["Si", 0.25, 0.25, 0.2589], ["Si", 0.0, 0.5, 0.2589], ["Si", 0.25, 0.75, 0.2589], ["Si", 0.5, 0.0, 0.2589], ["Si", 0.75, 0.25, 0.2589], ["Si", 0.5, 0.5, 0.2589], ["Si", 0.75, 0.75, 0.2589], ["Si", 0.125, 0.375, 0.2158], ["Si", 0.375, 0.125, 0.2158], ["Si", 0.125, 0.875, 0.2158], ["Si", 0.375, 0.625, 0.2158], ["Si", 0.625, 0.375, 0.2158], ["Si", 0.875, 0.125, 0.2158], ["Si", 0.625, 0.875, 0.2158], ["Si", 0.875, 0.625, 0.2158], ["Si", 0.0, 0.25, 0.1726], ["Si", 0.25, 0.0, 0.1726], ["Si", 0.0, 0.75, 0.1726], ["Si", 0.25, 0.5, 0.1726], ["Si", 0.5, 0.25, 0.1726], ["Si", 0.75, 0.0, 0.1726], ["Si", 0.5, 0.75, 0.1726], ["Si", 0.75, 0.5, 0.1726], ["Si", 0.125, 0.125, 0.1295], ["Si", 0.375, 0.375, 0.1295], ["Si", 0.125, 0.625, 0.1295], ["Si", 0.375, 0.875, 0.1295], ["Si", 0.625, 0.125, 0.1295], ["Si", 0.875, 0.375, 0.1295], ["Si", 0.625, 0.625, 0.1295], ["Si", 0.875, 0.875, 0.1295], ["Si", 0.9966, 0.0012, 0.0847], ["Si", 0.2526, 0.2494, 0.0873], ["Si", 0.0037, 0.4943, 0.0866], ["Si", 0.2545, 0.7461, 0.0859], ["Si", 0.5052, 0.9944, 0.0895], ["Si", 0.7532, 0.2534, 0.0837], ["Si", 0.4983, 0.4994, 0.0849], ["Si", 0.7587, 0.7465, 0.0885], ["Si", 0.1275, 0.3706, 0.045], ["Si", 0.3838, 0.1193, 0.0486], ["Si", 0.1294, 0.8755, 0.0442], ["Si", 0.3782, 0.6263, 0.0398], ["Si", 0.6219, 0.3749, 0.0402], ["Si", 0.8799, 0.1299, 0.0382], ["Si", 0.6398, 0.8781, 0.049], ["Si", 0.8737, 0.6177, 0.044], ["Si", 0.0172, 0.1684, 0.9806], ["Si", 0.2457, 0.0177, 0.0054], ["Si", 0.0337, 0.7145, 0.0096], ["Si", 0.2329, 0.5063, 0.0008], ["Si", 0.5172, 0.2178, 0.0022], ["Si", 0.7275, 0.0178, 0.0005], ["Si", 0.5343, 0.7464, 0.0061], ["Si", 0.7225, 0.5273, 0.9998], ["O", 0.299, 0.9641, 0.9608], ["O", 0.1285, 0.6138, 0.9903], ["O", 0.0163, 0.3579, 0.5346], ["O", 0.2234, 0.2393, 0.9156], ["O", 0.4623, 0.8553, 0.6064], ["O", 0.6949, 0.9337, 0.5914], ["O", 0.3219, 0.5705, 0.8693], ["Si", 0.6433, 0.6296, 0.5752], ["O", 0.3119, 0.8491, 0.7393], ["O", 0.9968, 0.1813, 0.6692], ["O", 0.5517, 0.5244, 0.8475], ["O", 0.0267, 0.0891, 0.8199], ["Lu", 0.1997, 0.632, 0.6121], ["O", 0.4472, 0.9304, 0.8047], ["O", 0.1698, 0.7397, 0.6771], ["O", 0.766, 0.2046, 0.4797], ["Si", 0.459, 0.3745, 0.7682], ["O", 0.0671, 0.5131, 0.4689], ["O", 0.9884, 0.0563, 0.9463], ["O", 0.0085, 0.7313, 0.8393], ["O", 0.2507, 0.9735, 0.5769], ["Si", 0.6405, 0.5027, 0.7175], ["Si", 0.1212, 0.4123, 0.5022], ["Si", 0.465, 0.4349, 0.6102], ["O", 0.8351, 0.0436, 0.7097], ["O", 0.0964, 0.9625, 0.676], ["Si", 0.8844, 0.062, 0.831], ["O", 0.7654, 0.745, 0.4796], ["Si", 0.869, 0.1095, 0.6643], ["O", 0.4141, 0.0532, 0.7337], ["Si", 0.1182, 0.1085, 0.687], ["O", 0.9281, 0.7852, 0.6777], ["O", 0.7503, 0.8323, 0.7412], ["O", 0.4132, 0.1721, 0.5226], ["O", 0.5125, 0.0539, 0.4599], ["O", 0.6284, 0.0586, 0.5263], ["O", 0.4393, 0.9497, 0.8933], ["Si", 0.8943, 0.9591, 0.9242], ["Si", 0.1085, 0.3859, 0.5762], ["Si", 0.6253, 0.6519, 0.8488], ["O", 0.5827, 0.4592, 0.7623], ["Lu", 0.3108, 0.1442, 0.6067], ["Si", 0.827, 0.998, 0.5797], ["Si", 0.6669, 0.6565, 0.5021], ["O", 0.2452, 0.0417, 0.7942], ["O", 0.5698, 0.2011, 0.6985], ["O", 0.7141, 0.394, 0.6949], ["O", 0.8422, 0.9723, 0.7935], ["Lu", 0.7431, 0.7794, 0.6663], ["O", 0.942, 0.3796, 0.8165], ["Si", 0.4742, 0.3094, 0.5274], ["Si", 0.867, 0.3039, 0.8522], ["O", 0.8851, 0.0055, 0.6283], ["Si", 0.132, 0.1367, 0.7874], ["O", 0.7821, 0.3999, 0.8779], ["O", 0.9123, 0.6493, 0.771], ["O", 0.0763, 0.4899, 0.6103], ["O", 0.7997, 0.1872, 0.8309], ["O", 0.4346, 0.2536, 0.961], ["Si", 0.3486, 0.9669, 0.7677], ["Si", 0.2764, 0.6983, 0.8877], ["Lu", 0.1032, 0.8653, 0.5452], ["O", 0.591, 0.7293, 0.5393], ["O", 0.3551, 0.743, 0.9283], ["O", 0.1284, 0.7334, 0.7624], ["O", 0.8608, 0.9975, 0.8764], ["O", 0.714, 0.6361, 0.8895], ["Si", 0.5347, 0.1332, 0.7413], ["O", 0.4536, 0.3997, 0.4867], ["Si", 0.6521, 0.2826, 0.6675], ["O", 0.1707, 0.2638, 0.5917], ["O", 0.1961, 0.3034, 0.4766], ["O", 0.7742, 0.4816, 0.9542], ["Si", 0.3613, 0.8695, 0.569], ["O", 0.2036, 0.4693, 0.5413], ["Si", 0.7683, 0.9804, 0.7494], ["O", 0.3513, 0.4867, 0.6433], ["O", 0.6207, 0.2954, 0.5369], ["Si", 0.042, 0.6608, 0.7949], ["Si", 0.0869, 0.2977, 0.907], ["Si", 0.3394, 0.3246, 0.9309], ["O", 0.3675, 0.8721, 0.4395], ["O", 0.4174, 0.3632, 0.8894], ["O", 0.1594, 0.2802, 0.8016], ["O", 0.6158, 0.9225, 0.6672], ["O", 0.0739, 0.7883, 0.6088], ["O", 0.7294, 0.6204, 0.722], ["Si", 0.2283, 0.7355, 0.7249], ["Si", 0.777, 0.6989, 0.7632], ["O", 0.622, 0.1187, 0.9869], ["Si", 0.799, 0.5239, 0.906], ["O", 0.7172, 0.6652, 0.616], ["O", 0.501, 0.089, 0.6124], ["O", 0.3766, 0.4209, 0.8074], ["O", 0.5, 0.2357, 0.777], ["Si", 0.4307, 0.8674, 0.8499], ["O", 0.9231, 0.9271, 0.5504], ["O", 0.4245, 0.9242, 0.5258], ["O", 0.8126, 0.1415, 0.5621], ["O", 0.1194, 0.4084, 0.8736], ["O", 0.0909, 0.102, 0.4463], ["O", 0.8758, 0.3846, 0.4428], ["O", 0.1407, 0.6894, 0.9056], ["O", 0.5279, 0.5578, 0.6895], ["O", 0.2464, 0.1477, 0.6684], ["O", 0.6431, 0.0499, 0.7599], ["Si", 0.5682, 0.9601, 0.6204], ["O", 0.1147, 0.5323, 0.8026], ["O", 0.9355, 0.5806, 0.9023], ["O", 0.3837, 0.3882, 0.7234], ["O", 0.7788, 0.9527, 0.9569], ["O", 0.5204, 0.5539, 0.5891], ["O", 0.9002, 0.9091, 0.4446], ["O", 0.3073, 0.6102, 0.7191], ["O", 0.7616, 0.2023, 0.6488], ["Si", 0.713, 0.18, 0.5269], ["O", 0.6267, 0.6384, 0.9886], ["Si", 0.4022, 0.8822, 0.9376], ["O", 0.9492, 0.8201, 0.9191], ["Si", 0.0028, 0.7085, 0.8902], ["Si", 0.3873, 0.5102, 0.6942], ["O", 0.2813, 0.7447, 0.5642], ["O", 0.1543, 0.1336, 0.9966], ["O", 0.5134, 0.8532, 0.9696], ["Si", 0.0532, 0.8304, 0.6581], ["Si", 0.0896, 0.398, 0.8223], ["O", 0.1667, 0.8004, 0.4834], ["O", 0.2958, 0.801, 0.8508], ["O", 0.4088, 0.3494, 0.5728], ["O", 0.6989, 0.6774, 0.8053], ["O", 0.0999, 0.1292, 0.7383], ["O", 0.5864, 0.5934, 0.4649], ["O", 0.5363, 0.7657, 0.8564], ["O", 0.7228, 0.5582, 0.5369], ["Si", 0.4166, 0.4687, 0.8538], ["O", 0.5594, 0.3491, 0.6352], ["Si", 0.4904, 0.0466, 0.5101], ["O", 0.2852, 0.4437, 0.9568], ["O", 0.9682, 0.2375, 0.8832], ["O", 0.0282, 0.3009, 0.9552]]}, "structure_after_r2scan": {"lattice_angstrom": [[10.88, 0.0, 0.0], [0.0, 10.88, 0.0], [0.0, 0.0, 31.515]], "sites_fractional": [["Si", 0.9977, 0.0039, 0.4188], ["Si", 0.1853, 0.2164, 0.4298], ["Si", 0.9865, 0.4817, 0.4231], ["Si", 0.2479, 0.7893, 0.4384], ["Si", 0.4643, 0.9793, 0.4199], ["Si", 0.7851, 0.2749, 0.4321], ["Si", 0.5001, 0.4925, 0.4439], ["Si", 0.7991, 0.8004, 0.4329], ["Si", 0.1143, 0.3647, 0.3813], ["Si", 0.3535, 0.1309, 0.3871], ["Si", 0.1273, 0.8727, 0.3836], ["Si", 0.3589, 0.6176, 0.401], ["Si", 0.6214, 0.3751, 0.395], ["Si", 0.8656, 0.1316, 0.3837], ["Si", 0.6284, 0.8721, 0.3897], ["Si", 0.8777, 0.638, 0.3896], ["Si", 0.9929, 0.2443, 0.3401], ["Si", 0.2472, 0.0007, 0.3421], ["Si", 0.0008, 0.7485, 0.3431], ["Si", 0.2516, 0.4996, 0.3474], ["Si", 0.4975, 0.2517, 0.3478], ["Si", 0.7437, 0.9975, 0.3441], ["Si", 0.4955, 0.7385, 0.3499], ["Si", 0.7471, 0.5026, 0.3483], ["Si", 0.125, 0.125, 0.3021], ["Si", 0.375, 0.375, 0.3021], ["Si", 0.125, 0.625, 0.3021], ["Si", 0.375, 0.875, 0.3021], ["Si", 0.625, 0.125, 0.3021], ["Si", 0.875, 0.375, 0.3021], ["Si", 0.625, 0.625, 0.3021], ["Si", 0.875, 0.875, 0.3021], ["Si", 0.0, 0.0, 0.2589], ["Si", 0.25, 0.25, 0.2589], ["Si", 0.0, 0.5, 0.2589], ["Si", 0.25, 0.75, 0.2589], ["Si", 0.5, 0.0, 0.2589], ["Si", 0.75, 0.25, 0.2589], ["Si", 0.5, 0.5, 0.2589], ["Si", 0.75, 0.75, 0.2589], ["Si", 0.125, 0.375, 0.2158], ["Si", 0.375, 0.125, 0.2158], ["Si", 0.125, 0.875, 0.2158], ["Si", 0.375, 0.625, 0.2158], ["Si", 0.625, 0.375, 0.2158], ["Si", 0.875, 0.125, 0.2158], ["Si", 0.625, 0.875, 0.2158], ["Si", 0.875, 0.625, 0.2158], ["Si", 0.0, 0.25, 0.1726], ["Si", 0.25, 0.0, 0.1726], ["Si", 0.0, 0.75, 0.1726], ["Si", 0.25, 0.5, 0.1726], ["Si", 0.5, 0.25, 0.1726], ["Si", 0.75, 0.0, 0.1726], ["Si", 0.5, 0.75, 0.1726], ["Si", 0.75, 0.5, 0.1726], ["Si", 0.125, 0.125, 0.1295], ["Si", 0.375, 0.375, 0.1295], ["Si", 0.125, 0.625, 0.1295], ["Si", 0.375, 0.875, 0.1295], ["Si", 0.625, 0.125, 0.1295], ["Si", 0.875, 0.375, 0.1295], ["Si", 0.625, 0.625, 0.1295], ["Si", 0.875, 0.875, 0.1295], ["Si", 0.996, 0.0014, 0.0847], ["Si", 0.2499, 0.2522, 0.0866], ["Si", 0.0092, 0.4915, 0.0866], ["Si", 0.2553, 0.7449, 0.0863], ["Si", 0.5057, 0.994, 0.0892], ["Si", 0.7552, 0.2514, 0.083], ["Si", 0.4994, 0.4985, 0.0849], ["Si", 0.7593, 0.7459, 0.0886], ["Si", 0.1147, 0.3585, 0.0416], ["Si", 0.381, 0.1178, 0.0485], ["Si", 0.1289, 0.8755, 0.0446], ["Si", 0.3769, 0.6245, 0.04], ["Si", 0.6219, 0.3723, 0.0398], ["Si", 0.8801, 0.1269, 0.0366], ["Si", 0.6409, 0.8769, 0.0489], ["Si", 0.8715, 0.6126, 0.0444], ["Si", 0.0196, 0.1719, 0.9806], ["Si", 0.2462, 0.0134, 0.0042], ["Si", 0.0376, 0.7063, 0.0135], ["Si", 0.2296, 0.5019, 0.0031], ["Si", 0.5162, 0.2138, 0.0024], ["Si", 0.7275, 0.0149, 0.9994], ["Si", 0.5349, 0.7431, 0.0074], ["Si", 0.7213, 0.5251, 0.9991], ["O", 0.2973, 0.9492, 0.961], ["O", 0.128, 0.6126, 0.989], ["O", 0.0271, 0.3781, 0.5317], ["O", 0.2319, 0.247, 0.912], ["O", 0.4662, 0.8698, 0.6054], ["O", 0.7012, 0.9407, 0.5908], ["O", 0.3132, 0.5702, 0.8653], ["Si", 0.6414, 0.6437, 0.5763], ["O", 0.3364, 0.8386, 0.7457], ["O", 0.0061, 0.186, 0.6661], ["O", 0.548, 0.5462, 0.8465], ["O", 0.0189, 0.0867, 0.8106], ["Lu", 0.2311, 0.6515, 0.6147], ["O", 0.4573, 0.9532, 0.8076], ["O", 0.193, 0.7529, 0.68], ["O", 0.7765, 0.2083, 0.4783], ["Si", 0.4672, 0.3678, 0.7704], ["O", 0.078, 0.5167, 0.463], ["O", 0.9866, 0.0593, 0.9454], ["O", 0.0119, 0.7261, 0.8396], ["O", 0.2576, 0.9839, 0.573], ["Si", 0.6478, 0.4979, 0.7202], ["Si", 0.1316, 0.4165, 0.4963], ["Si", 0.4761, 0.4435, 0.6114], ["O", 0.8515, 0.0431, 0.7097], ["O", 0.113, 0.9739, 0.6757], ["Si", 0.8826, 0.0595, 0.8287], ["O", 0.7682, 0.7452, 0.4799], ["Si", 0.8783, 0.114, 0.6649], ["O", 0.4096, 0.0527, 0.7321], ["Si", 0.1325, 0.1211, 0.684], ["O", 0.9497, 0.7903, 0.6781], ["O", 0.7569, 0.8318, 0.7344], ["O", 0.4215, 0.1814, 0.5231], ["O", 0.5152, 0.0645, 0.4585], ["O", 0.6374, 0.0661, 0.5247], ["O", 0.4442, 0.9542, 0.8955], ["Si", 0.8959, 0.9608, 0.9235], ["Si", 0.1291, 0.4077, 0.5701], ["Si", 0.6368, 0.6636, 0.8469], ["O", 0.5885, 0.4551, 0.765], ["Lu", 0.3182, 0.1593, 0.6004], ["Si", 0.8333, 0.0065, 0.5787], ["Si", 0.6661, 0.6614, 0.5025], ["O", 0.2423, 0.0375, 0.7927], ["O", 0.5584, 0.205, 0.693], ["O", 0.7174, 0.3849, 0.6984], ["O", 0.828, 0.9677, 0.7933], ["Lu", 0.7716, 0.8226, 0.6559], ["O", 0.9434, 0.3759, 0.8133], ["Si", 0.4836, 0.3192, 0.5266], ["Si", 0.8742, 0.3002, 0.8505], ["O", 0.8859, 0.0055, 0.629], ["Si", 0.1355, 0.1392, 0.7847], ["O", 0.797, 0.3982, 0.878], ["O", 0.9209, 0.6623, 0.7686], ["O", 0.1073, 0.5183, 0.6029], ["O", 0.8001, 0.186, 0.8303], ["O", 0.4351, 0.2503, 0.9608], ["Si", 0.3561, 0.9691, 0.7698], ["Si", 0.2851, 0.7016, 0.8851], ["Lu", 0.112, 0.866, 0.5439], ["O", 0.5904, 0.7394, 0.539], ["O", 0.3716, 0.7372, 0.9247], ["O", 0.139, 0.738, 0.7641], ["O", 0.8698, 0.9953, 0.8743], ["O", 0.7315, 0.6356, 0.8849], ["Si", 0.5328, 0.1318, 0.7361], ["O", 0.4592, 0.4041, 0.4853], ["Si", 0.6566, 0.2841, 0.6669], ["O", 0.1796, 0.2829, 0.5883], ["O", 0.1984, 0.2999, 0.473], ["O", 0.7735, 0.4842, 0.9528], ["Si", 0.3698, 0.8815, 0.5664], ["O", 0.2249, 0.4707, 0.5324], ["Si", 0.7706, 0.9778, 0.7465], ["O", 0.3608, 0.4803, 0.6457], ["O", 0.6303, 0.3035, 0.5349], ["Si", 0.047, 0.6627, 0.7944], ["Si", 0.0923, 0.2974, 0.9044], ["Si", 0.344, 0.33, 0.9318], ["O", 0.3715, 0.8768, 0.4399], ["O", 0.4304, 0.3805, 0.8937], ["O", 0.163, 0.2788, 0.8022], ["O", 0.6202, 0.9424, 0.6657], ["O", 0.0983, 0.8004, 0.6108], ["O", 0.7409, 0.6095, 0.7227], ["Si", 0.2443, 0.7353, 0.7287], ["Si", 0.7831, 0.7017, 0.7595], ["O", 0.6206, 0.1157, 0.9861], ["Si", 0.8106, 0.5242, 0.9054], ["O", 0.7195, 0.684, 0.6158], ["O", 0.5101, 0.1036, 0.608], ["O", 0.3885, 0.4071, 0.811], ["O", 0.5099, 0.2282, 0.7747], ["Si", 0.4464, 0.878, 0.8511], ["O", 0.9301, 0.931, 0.5515], ["O", 0.4348, 0.9335, 0.5238], ["O", 0.8203, 0.1486, 0.5614], ["O", 0.1156, 0.413, 0.8719], ["O", 0.093, 0.1008, 0.4442], ["O", 0.8811, 0.3875, 0.4412], ["O", 0.1507, 0.7072, 0.9043], ["O", 0.5332, 0.55, 0.6924], ["O", 0.2563, 0.1627, 0.6626], ["O", 0.6444, 0.048, 0.7512], ["Si", 0.5713, 0.9745, 0.619], ["O", 0.1145, 0.5302, 0.799], ["O", 0.9478, 0.5815, 0.9051], ["O", 0.3862, 0.3833, 0.7268], ["O", 0.7757, 0.9544, 0.9542], ["O", 0.5172, 0.5733, 0.5934], ["O", 0.9017, 0.9084, 0.4439], ["O", 0.3114, 0.6044, 0.7207], ["O", 0.7676, 0.202, 0.65], ["Si", 0.7219, 0.1879, 0.5252], ["O", 0.6257, 0.6364, 0.9879], ["Si", 0.4078, 0.8774, 0.9381], ["O", 0.9503, 0.8212, 0.919], ["Si", 0.0094, 0.7108, 0.8911], ["Si", 0.3931, 0.5031, 0.697], ["O", 0.2941, 0.7542, 0.5621], ["O", 0.1598, 0.129, 0.9916], ["O", 0.5169, 0.8501, 0.9706], ["Si", 0.0755, 0.8385, 0.6603], ["Si", 0.0901, 0.3981, 0.8207], ["O", 0.173, 0.803, 0.4824], ["O", 0.3164, 0.8021, 0.8482], ["O", 0.4222, 0.3622, 0.5724], ["O", 0.7037, 0.6857, 0.8019], ["O", 0.12, 0.148, 0.7345], ["O", 0.5866, 0.5998, 0.465], ["O", 0.562, 0.7869, 0.8562], ["O", 0.7163, 0.5642, 0.5389], ["Si", 0.4214, 0.4754, 0.8549], ["O", 0.5821, 0.3618, 0.6319], ["Si", 0.4989, 0.0571, 0.5086], ["O", 0.2855, 0.4443, 0.9584], ["O", 0.9819, 0.2298, 0.8779], ["O", 0.0286, 0.2988, 0.9513]]}, "definitions": "The barrier for holes is the channel's valence edge less the insulator's, and that for electrons is the insulator's conduction edge less the channel's. By our own rule, the glass's valence edge passes over one filled level for every 20 anions, which in oxides usually puts it 0.2 to 0.7 eV under the highest, and with nitrogen can put it further. Its conduction edge passes over up to as many empty levels that are spread over fewer than ten atoms.", "run_times": ["r²SCAN and HSE06 on the channel's crystal in our DFT code (8 atoms): 26 s on 16 vCPUs (Intel Xeon).", "melt, quench and vibrations of the glass with PET-MAD, 6 runs (115 atoms): 2,272 to 2,447 s each on 4 vCPUs (AMD EPYC).", "r²SCAN relaxation of the glass in our DFT code, 6 runs (115 atoms): 280 to 426 s each on 16 vCPUs (AMD EPYC, Intel Xeon).", "levels of the glass in our DFT code, once with HSE06 and twice with dielectric-dependent PBE0, 6 runs (115 atoms): 407 to 612 s each on 16 vCPUs (AMD EPYC, Intel Xeon).", "melt and quench of the insulator on the channel with PET-MAD, 10 runs (228 atoms): 899 to 1,506 s each on 16 vCPUs (AMD EPYC, Intel Xeon).", "r²SCAN relaxation of the stack in our DFT code, 10 runs (228 atoms): 119 to 189 s each on 16 vCPUs (AMD EPYC, Intel Xeon)."]}